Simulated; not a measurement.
{"formula": "ScTaO4", "space_group": "P2/c", "property": "barrier to an ion's migration", "of": {"ion": "O", "charge": -2, "mechanism": "vacancy", "path": "the easiest"}, "method": {"name": "r²SCAN in a supercell, on paths from nudged elastic bands in the learned potential PET-MAD", "program": "The DFT code, with UPET 0.3.1 and ASE 3.30 for the paths", "known_error": "For doubly charged ions in crystals without moments we have compared only four barriers with measurements, which plain r²SCAN missed by 0.1 to 0.3 eV, three of them too low."}, "notes": ["The barrier is the least energy, above the lowest form of one isolated vacancy, at which the hops that were found join into an endless path. The energy to make the vacancy, its binding to other defects, and zero-point motion are left out.", "The supercell has 48 atoms and repeats every 9.0 Å, with the crystal's lattice held. The vacancy is made by removing O²⁻, against a uniform background charge, so no polaron goes with it.", "The potential's own values come from structures that the learned potential PET-MAD relaxed and DFT didn't. The potential was trained on r²SCAN, and has no notion of charge.", "An element's sites are numbered in the order in which the structure lists them.", "Fixed settings of the search for hops, unless a run says otherwise: BFGS relaxes the defect's forms to 0.015 eV/Å or for 150 steps, whichever comes first. A band starts with 5 to 9 images between its ends, and has springs of 1 eV/Å² and the improved tangent. FIRE moves it to 0.3 eV/Å or for 25 steps, and then, with its top image climbing and looser limits for the others, to 0.04 eV/Å or for 80 steps. A band that passes a resting place is split there. A top image that hasn't settled is then moved on its own, by BFGS. A hop is given up if its ends relax to other places, if over 0.12 eV/Å is left on its top image, or if an atom jumps over 2.2 Å between images. In a larger cell BFGS relaxes each form and saddle to 0.01 eV/Å or for 110 steps, with a saddle kept from moving along its band. Any band still running 120 minutes into the search is stopped, and so is any relaxation at 180 minutes.", "Fixed settings of DFT's correction of a hop: it takes up to 10 quasi-Newton steps, which start from the potential's force constants and move no atom over 0.2 Å. They end once the next is predicted to change the energy by under 0.02 eV, or 0.06 after the last that is allowed, and that change is added. A saddle whose first forces reach 0.15 eV/Å (rms) is also tested by a step off it, if any step is left.", "The values leave out spin–orbit coupling.", "The remaining notes are on the crystal's structure and ground state.", "In a wide-gap oxide of Ti, V, Nb, Ta, Mo or W, the gap in r²SCAN is typically 0 to 15% below the measured edge of absorption, by our tests."], "caution": "Some of these results are doubtful; see the notes after them.", "structure": {"cell": {"a": 4.807, "b": 5.69, "c": 5.11, "beta": 91.42}, "sites": [["Sc", "2e", 0, 0.1771, 0.25], ["Ta", "2f", 0.5, 0.6778, 0.25], ["O", "4g", 0.2358, 0.1159, 0.5944], ["O", "4g", 0.2824, 0.3932, 0.0646]], "relaxed_in": "r²SCAN", "starting_structure": "a calculated one from the Materials Project"}, "values": {"barrier_eV": 1.18, "path_crosses_the_crystal": "along c", "hops_calculated_in_DFT": [{"between": "O2 and O1", "length_Å": 2.88, "saddle_above_the_lowest_form_eV": 1.1}, {"between": "O2 and O2", "length_Å": 2.83, "direction": "in the bc plane", "saddle_above_the_lowest_form_eV": 1.18}, {"between": "O2 and O1", "length_Å": 2.81, "saddle_above_the_lowest_form_eV": 1.31}, {"between": "O2 and O2", "length_Å": 2.79, "direction": "in the ac plane", "saddle_above_the_lowest_form_eV": 1.44}, {"between": "O1 and O1", "length_Å": 2.88, "direction": "along ⟨012⟩", "saddle_above_the_lowest_form_eV": 1.53}, {"between": "O2 and O1", "length_Å": 2.93, "saddle_above_the_lowest_form_eV": 1.54}, {"between": "O2 and O1", "length_Å": 2.91, "saddle_above_the_lowest_form_eV": 1.7}], "energy_above_the_lowest_form_eV": {"O2": 0.0, "O1": 0.22}, "neighbours_of_the_moving_ion": {"at_the_limiting_saddle": "1 Ta at 1.87 Å and 1 Sc at 2.02 Å", "nearest_other_atom_there": "O at 2.51 Å", "nearest_Ta_there_had_they_not_moved": "1.73 Å", "nearest_Ta_when_it_is_on_its_lattice_site": "2 at 1.98 to 2.14 Å"}, "by_the_learned_potential_alone": {"barrier_without_size_correction_eV": 1.32, "energies_along_the_limiting_hop_without_size_correction_eV": [0.0, 0.19, 1.03, 1.32, 0.93, 0.35, 0.04], "limiting_hop_bows_by_Å": 0.2}}, "ground_state": {"method": "r²SCAN", "program": "dft", "energy_above_hull_meV_per_atom": 0, "magnetic_order": "none"}, "notes_on_the_results": {"notes": ["As the potential relaxes it in this supercell, without DFT, the vacancy is lowest at O2. It is 0.31 eV higher at O1.", "The barrier isn't corrected for the strain between the defect and its periodic copies, which is often worth 0.1 eV. The potential's correction, from a cell of 288 atoms (15.3 Å), wasn't applied, since its energies, on structures that it relaxed and DFT didn't, shift there against each other by up to 0.48 eV, which is more than strain would explain, so the cell's size may matter more than usual. By a sum over point charges, the charge's interaction with its copies makes the barrier too high by about 0.8 eV divided by the static permittivity, which wasn't calculated.", "On the potential's vacancy and saddle, r²SCAN found forces of 1.10 eV/Å (rms). Relaxing them in r²SCAN moved atoms by up to 0.32 Å. That took 5 steps for the vacancy and 2 steps for the saddle.", "Joining hops into one network in all three directions takes 1.81 eV, by a calculation that rests partly on structures which only the potential relaxed.", "In the supercell the potential has 1.32 eV for the saddle that limits its own easiest path, and on the same structures, with no atom moved, a second potential, PET-OMat, has 1.85 eV.", "The search follows a limited number of forms and hops, and can miss a lower path. Of 18 candidate hops, 11 were followed to a saddle.", "The remaining notes are on the crystal's structure and ground state.", "Learned potentials relaxed some other structures of this formula and put them higher, and DFT didn't calculate them, so one may still be lower."]}, "run_times": {"this_property": ["The learned potential PET-MAD, relaxations and nudged elastic bands for a vacancy's hops (47 atoms, at least 11 paths, minima and saddles relaxed again with 287 atoms): 6.3 min on 16 vCPUs (AMD EPYC).", "The learned potential PET-MAD, finite-difference Hessian to precondition DFT's steps, 9 runs (47 atoms): 27 to 35 s each on 4 vCPUs (Intel Xeon), summing to 4.5 min.", "r²SCAN single point, 34 runs (47 atoms, 1 k-point, charged cell): 10 to 22 s each on 4 vCPUs (AMD EPYC), summing to 8.2 min.", "Together these used 2.5 vCPU-hours."]}}